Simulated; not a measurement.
{"formula": "Ca2PdAg", "space_group": "P2_1/m", "property": "plasma frequency and Fermi velocity", "method": {"name": "r²SCAN", "program": "The DFT code and BoltzTraP2 26.3.1", "known_error": "In our tests on 28 metals, its plasma frequencies missed the measured ones by 13% in the median and were mostly too high, most of all in the magnets Fe and FeSn, at 1.7 and 2.6 times the measured."}, "notes": ["BoltzTraP2 interpolated the bands from 2134 irreducible k-points. The sums over the Fermi surface are at 300 K, without spin–orbit coupling. The plasma frequency is Drude's, unscreened. All electrons are taken to have one mean free path λ, which isn't calculated. Correlations that make electrons heavier are left out."], "caution": "The crystal's structure or ground state is in some doubt; see the notes after the results.", "values": {"plasma_frequency_eV": 4.44, "rms_fermi_velocity_1e5_m_per_s": 6.7, "resistivity_times_mean_free_path_1e-16_ohm_m2": 17.9, "lowest_plasma_frequency_eV": 3.96, "highest_plasma_frequency_eV": 5.09, "resistivity_times_mean_free_path_along_best_axis_1e-16_ohm_m2": 14.4, "resistivity_times_mean_free_path_along_worst_axis_1e-16_ohm_m2": 21.8}, "structure": {"cell": {"a": 5.885, "b": 4.492, "c": 8.041, "beta": 110.42}, "sites": [["Ca", "2e", 0.211, 0.25, 0.4342], ["Ca", "2e", 0.2279, 0.25, 0.9249], ["Pd", "2e", 0.6451, 0.25, 0.2886], ["Ag", "2e", 0.6553, 0.25, 0.7851]], "relaxed_in": "r²SCAN", "starting_structure": "a calculated one from the Alexandria database"}, "ground_state": {"method": "r²SCAN", "program": "dft", "energy_above_hull_meV_per_atom": 0, "magnetic_order": "none"}, "notes_on_the_results": {"notes": ["The plasma frequency is 5.09 eV along b, 4.20 at 19° from c and 3.96 at 19° from the normal to the bc plane, with a root mean square of 4.44. On their own k-mesh, these sums have 0.42 states per eV and atom at the Fermi level.", "The resistivity times λ is 14.4 × 10⁻¹⁶ Ω m² along b, 19.2 at 4° from [10−1] and 21.8 at 23° from [101], with a harmonic mean of 17.9.", "The remaining notes are on the crystal's structure and ground state.", "Learned potentials relaxed some other structures of this formula and put them higher, and DFT didn't calculate them, so one may still be lower."]}, "run_times": {"this_property": ["r²SCAN single point with band energies, 8 runs (8 atoms, 240 k-points): from 15 s (bands at 112 k-points) to 34 s (bands at 1,067 k-points) on 16 vCPUs (AMD EPYC), summing to 3.0 min.", "BoltzTraP2, band interpolation and Boltzmann transport, 4 runs (8 atoms): from 6 s (4 bands, 112 irreducible k-points) to 24 s (5 bands, 2,134 irreducible k-points) on 4 vCPUs (AMD EPYC), summing to 47 s.", "Together these used 50 vCPU-minutes."]}}